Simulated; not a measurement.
{"formula": "KLiIBr", "space_group": "P3m1", "property": "relaxed structure and formation energy", "method": {"name": "r²SCAN+rVV10", "program": "dft"}, "notes": ["A learned potential took the relaxation's first steps, and DFT finished it. No distortion of lower symmetry was looked for, except any that an order of spins or orbitals brings, so the crystal may be unstable against one.", "The values with spin–orbit coupling rest on a further run, with no atom moved. All the others leave it out.", "The hull is built from a list of measured and predicted phases of these elements, in the same method. Most of those were relaxed by a learned potential and then loosely by DFT, which in a few left the potential's cell as it was.", "The formation energy is relative to bcc K, bcc Li, solid I₂ and solid Br₂.", "Our list of phases has no other structure of this formula, so none was compared.", "The gap of a halide in r²SCAN+rVV10 is typically 25 to 35% too narrow, by our tests.", "With spin–orbit coupling a gap in r²SCAN+rVV10 is usually too narrow, so it needn't be nearer the real one than the gap without."], "values": {"formation_energy_eV_per_atom": -1.638, "energy_above_hull_meV_per_atom": 77, "cohesive_energy_eV_per_atom": 3.01, "band_gap_eV": 4.88, "gap_is_direct": true, "least_direct_gap_eV": 4.88, "density_g_per_cm3": 3.01, "volume_Å3_per_atom": 34.88, "magnetic_order": "none", "formation_energy_with_spin_orbit_eV_per_atom": -1.629, "band_gap_with_spin_orbit_eV": 4.64, "least_direct_gap_with_spin_orbit_eV": 4.64, "dimensions_of_bonding": 3, "is_polar": true, "nearest_neighbours_Å": {"Li–Br": 2.39, "Li–I": 2.89, "K–Br": 3.12}, "neighbours": {"K": "3 Br at 3.12 Å and 3 I at 3.60 Å [KBr₃I₃ octahedron, angles 80 to 96°]", "Li": "1 Br at 2.39 Å and 3 I at 2.89 Å [LiBrI₃ tetrahedron]", "I": "3 Li at 2.89 Å and 3 K at 3.60 Å", "Br": "1 Li at 2.39 Å and 3 K at 3.12 Å"}, "lowest_mixture_of_other_formulas": [{"formula": "LiBr", "space_group": "Fm-3m", "share_of_atoms": 0.5, "formation_energy_eV_per_atom": -1.736, "structure_is_from": "the Materials Project"}, {"formula": "KI", "space_group": "Fm-3m", "share_of_atoms": 0.5, "formation_energy_eV_per_atom": -1.693, "structure_is_from": "the Materials Project"}], "energy_above_that_mixture_meV_per_atom": 77}, "structure": {"cell": {"a": 4.628, "c": 7.521}, "sites": [["K", "1a", 0, 0, 0], ["Li", "1b", "1/3", "2/3", 0.4662], ["I", "1c", "2/3", "1/3", 0.32], ["Br", "1b", "1/3", "2/3", 0.7846]], "relaxed_in": "r²SCAN+rVV10", "before_relaxation": {"source": "a calculated one from the Alexandria database", "space_group": "P3m1", "cell": {"a": 4.702, "c": 7.72}, "sites": [["K", "1a", 0, 0, 0], ["Li", "1b", "1/3", "2/3", 0.4713], ["I", "1c", "2/3", "1/3", 0.3253], ["Br", "1b", "1/3", "2/3", 0.7866]]}}, "notes_on_the_results": {"notes": ["Through its 3 I and 1 Br, Li shares corners with 6 Li (Li–I–Li 106°). That count leaves out K.", "No moments survive from a start with parallel spins.", "The band gap is direct, at Γ."], "on_the_method": {"known_error": "On compounds with a large volume per atom in our tests, it missed measured formation enthalpies by 0.06 eV per atom and volumes by 1.7% on average. Its competing phases and elements may have used any of our builds. Put on one zero, their energies agreed within 0.13 meV per atom in nine of ten, but about one magnetic run in fifty ended in another state."}}, "run_times": {"relaxation_and_ground_state": ["The learned potential PET-MAD, first guess at the structure, which DFT may not use (4 atoms): 20 s on 4 vCPUs (Intel Xeon).", "r²SCAN+rVV10 single point, 3 runs (4 atoms): from 6 s (75 k-points) to 15 s (75 k-points, spin-polarised) on 4 vCPUs (Intel Xeon), summing to 32 s.", "r²SCAN+rVV10 relaxation (4 atoms, 75 k-points, 6 steps): 14 s on 4 vCPUs (Intel Xeon).", "r²SCAN+rVV10 single point with band energies, 2 runs (4 atoms, 75 k-points): 10 s (bands at 3 k-points) and 13 s (bands at 68 k-points) on 4 vCPUs (Intel Xeon).", "r²SCAN+rVV10+SOC single point with band energies (4 atoms, 75 k-points, bands at 7 k-points): 13 s on 4 vCPUs (Intel Xeon).", "r²SCAN+rVV10+SOC single point with band energies (4 atoms, 75 k-points, with a search for the band edges over many further k-points): 2 s on 16 vCPUs (AMD EPYC).", "Together these used 7.3 vCPU-minutes."]}}